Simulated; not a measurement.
{"formula": "CoRh2Te2", "space_group": "Ibam", "property": "band gap", "method": {"name": "HSE06, without phonons or spin–orbit coupling", "program": "dft", "known_error": "In our tests HSE06 left no gap in two magnets that are measured to have one of about 1 eV or more."}, "notes": ["The calculation keeps the crystal's symmetry, so it could miss a gap that needs orbitals or charges to order, or atoms to pair.", "The remaining notes are on the crystal's structure and ground state.", "r²SCAN can give a metal moments that are too large, or that the real one lacks, and can choose the wrong order.", "r²SCAN puts the magnetic metals Cr, Fe and Co too low in energy beside many of their compounds, so this crystal's energy above the hull may be too high."], "caution": "Some of these results are doubtful; see the notes after them.", "structure": {"cell": {"a": 6.216, "b": 10.905, "c": 5.117}, "sites": [["Co", "4a", 0, 0, 0.25], ["Rh", "8j", 0.1387, 0.3941, 0], ["Te", "8j", 0.2307, 0.1481, 0]], "relaxed_in": "r²SCAN", "starting_structure": "a calculated one from the Alexandria database"}, "values": {"band_gap_eV": 0.0}, "ground_state": {"method": "r²SCAN", "program": "dft", "energy_above_hull_meV_per_atom": 149, "band_gap_eV": 0.0, "band_gap_with_spin_orbit_eV": 0.0, "magnetic_order": "antiferromagnetic"}, "notes_on_the_results": {"notes": ["HSE06's state is the lower of two that were found with the d or f orbitals filled differently, by 27 meV per atom."]}, "run_times": {"this_property": ["HSE06 single point with band energies, 2 runs (20 atoms, 64 k-points, bands at 6 k-points, spin-polarised): 3.5 to 4.5 min each on 32 vCPUs (Intel Xeon).", "PBEsol+U single point, 2 runs (20 atoms, 8 k-points, spin-polarised): 17 to 22 s each on 4 vCPUs (Intel Xeon).", "PBEsol+U search for the lowest filling of the orbitals (20 atoms, 8 k-points, spin-polarised, light settings): 24 min on 4 vCPUs (Intel Xeon).", "PBEsol+U single point, 2 runs (20 atoms, 8 k-points, spin-polarised): 34 to 81 s each on 4 vCPUs (Intel Xeon).", "Together these used 6.1 vCPU-hours."]}}